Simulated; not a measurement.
{"formula": "LiUSn2S5", "space_group": "Cmc2_1", "property": "refractive index and optical absorption", "method": {"name": "r²SCAN+rVV10 by independent particles, moved to HSE06's gap, without excitons, local fields, phonons or spin–orbit coupling", "program": "dft", "known_error": "In our test on PbTe, whose gap spin–orbit coupling nearly closes, this method falsely made it a solar cell of 28% efficiency."}, "notes": ["Spin–orbit coupling, which is left out, splits a partly filled f shell, and may change the gap and this spectrum markedly.", "The onsets share the error of HSE06's gap. We have no test on such magnets, and in our tests on four magnetic dioxides of actinides HSE06 missed the measured gap by 0.3 eV on average.", "The remaining notes are on the crystal's structure and ground state.", "A partly filled 5f shell has several states in r²SCAN, and a calculation can end in one that is up to 0.1 eV per atom above the lowest, with another gap and another ranking of the magnetic orders.", "The ground state's moments on uranium are the spins alone, without the orbital moments that spin–orbit coupling brings. The real moments on uranium, and their order, may be quite different, or they may vanish.", "r²SCAN puts the filled 5f levels of uranium too high and the empty ones too low, so the real gap may be much wider than r²SCAN's.", "The ground state's band edges weren't searched for again with spin–orbit coupling, so its gap with that may be too wide. The ground state's two gaps alone don't show whether spin–orbit coupling has inverted the bands.", "r²SCAN+rVV10 can choose the wrong magnetic order, or give one to a crystal that really has none."], "caution": "Some of these results are doubtful; see the notes after them.", "values": {"refractive_index_at_long_wavelengths": 2.93, "electronic_permittivity": 8.6, "refractive_index_at_589_nm": 3.26, "refractive_index_at_589_nm_by_polarisation": {"along a": 3.39, "along b": 3.44, "along c": 2.92}, "birefringence_at_long_wavelengths": 0.38, "birefringence_at_589_nm": 0.513, "abbe_number": null, "onset_of_direct_absorption_at_1_per_μm_eV": 1.16, "onset_above_band_gap_eV": 0.34, "onset_of_direct_absorption_at_10_per_μm_eV": 2.3, "direct_absorption_at_589_nm_per_μm": 8.6, "efficiency_of_an_ideal_solar_cell_0.5_μm_thick_by_direct_absorption_percent": 21.6}, "structure": {"cell": {"a": 3.973, "b": 17.21, "c": 12.738}, "sites": [["Li", "4a", 0, 0.0546, 0], ["U", "4a", 0, 0.2848, 0.4298], ["Sn", "4a", 0, 0.3952, 0.8073], ["Sn", "4a", 0, 0.4057, 0.1795], ["S", "4a", 0, 0.0044, 0.175], ["S", "4a", 0, 0.1322, 0.4459], ["S", "4a", 0, 0.1978, 0.0595], ["S", "4a", 0, 0.2353, 0.7932], ["S", "4a", 0, 0.4334, 0.3916]], "relaxed_in": "r²SCAN+rVV10", "starting_structure": "a calculated one from the Alexandria database"}, "ground_state": {"method": "r²SCAN+rVV10", "program": "dft", "energy_above_hull_meV_per_atom": 81, "magnetic_order": "antiferromagnetic"}, "notes_on_the_results": {"notes": ["Spin–orbit coupling takes much of r²SCAN+rVV10's gap, so this spectrum, which lacks it, may be far from the real one.", "Every transition is moved up by 0.64 eV, which makes the least direct gap 0.89 eV, as in HSE06. The band gap in HSE06 is 0.83 eV, and without phonons nothing is absorbed between the two.", "The transition across r²SCAN+rVV10's least direct gap is forbidden or nearly so: its Kane energy 2|p|²/m is under 0.01 eV. The first transition at that point whose mean Kane energy is 1 eV or more lies 2.25 eV higher.", "Some polarisation reaches 1 per μm at 1.03 eV, and at 1.55 eV all of them do, a spread of 0.52 eV. By axis, it is first reached at 1.07 eV along a, 1.07 eV along b and 1.55 eV along c.", "Up to 8 eV, the mean ε₂, smoothed by 0.1 eV, has a peak of 11 at 4.5 eV.", "Light of 589 nm lies above the direct gap, so the index there is the real part of a complex one, which we haven't tested and which can change fast with the wavelength. The mean index rises by 0.1096 from 656 to 486 nm, for an Abbe number of 20.5, which doesn't count, since the crystal absorbs at or near those wavelengths.", "Sunlight (AM1.5G) offers 53.0 mA/cm² above the band gap of 0.83 eV, of which a film 500 nm thick on a mirror, with no reflection at its front, absorbs 43.6 by direct transitions. With only the radiative loss of a perfect absorber with that gap, a film's efficiency would be 21.6%. That is as uncertain as the absorption near the edge.", "The shift exceeds the gap that it corrects, so the strength of the absorption near the edge is uncertain. Where that absorption is strong, the index is uncertain too, even at long wavelengths. In a magnet one shift for all transitions is crude, and those within an ion's own shell, which colour many such crystals, are missing. Local fields would lower the index and the absorption most for light polarised perpendicular to its layers. In our tests on four layered semiconductors, that index less the one within the layers was 0.2 to 0.6 too high, so a large birefringence may be half the real one, and a small one many times too small or of the wrong sign. With uranium, spin–orbit coupling could lower the edge by anything from almost nothing to about 1.2 eV, and no value from this spectrum is corrected for that. If p, d or f levels of uranium form a band edge, spin–orbit coupling mixes them, which can brighten a weak or forbidden transition, though not one that parity forbids, and can shrink the spread between polarisations. r²SCAN+rVV10 misplaces the f levels of uranium, so the transitions from or to them are unreliable.", "The order of its spins splits polarisations that the given structure makes alike, so the spread of the onsets is unsure, and the birefringence may owe something to that order."]}, "run_times": {"this_property": ["HSE06 single point with band energies, 3 runs (36 atoms, 8 k-points, spin-polarised): from 23 min to 28 min (both of those: bands at 4 k-points) on 32 vCPUs (Intel Xeon), summing to 76 min.", "PBEsol+U single point, 2 runs (36 atoms, 4 k-points, spin-polarised): 79 to 86 s each on 4 vCPUs (Intel Xeon).", "PBEsol+U search for the lowest filling of the orbitals (36 atoms, 4 k-points, spin-polarised, light settings): 6.1 min on 4 vCPUs (Intel Xeon).", "r²SCAN+rVV10 single point with independent-particle optics, 2 runs (36 atoms, 120 k-points, spin-polarised): 8.8 min (1 k-point for the optics, 93 empty bands) and 3.7 h (207 empty bands, k·p interpolation between the k-points) on 16 vCPUs (Intel Xeon).", "Together these used 103 vCPU-hours."]}}